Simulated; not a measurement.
{"formula": "KLa5S8", "space_group": "I-4", "property": "spin–orbit splittings at the band edges", "method": {"name": "r²SCAN with spin–orbit coupling", "program": "dft", "known_error": "In our tests on 11 semiconductors with no atom heavier than tellurium, r²SCAN's split-off energies were typically 5% under the measured ones (in Carrier and Wei, arXiv:cond-mat/0403409), while its gaps are usually too narrow, and its spin splittings have had only one test against measurement (Sakano et al., arXiv:1205.3005)."}, "notes": ["The bands, and so the gap, were made self-consistent with spin–orbit coupling, with no atom moved.", "The remaining notes are on the crystal's structure and ground state.", "The gap in r²SCAN is typically 20 to 30% too narrow, by our tests."], "values": {"r²SCAN_gap_without_the_coupling_eV": 2.37, "r²SCAN_gap_with_the_coupling_eV": 2.32, "valence_top_at": "Γ", "conduction_bottom_at": "Γ", "valence_split_off_energy_eV": 0.15, "valence_spin_splitting_meV": 0, "valence_spin_splitting_coefficient_α_eV_Å": "under 0.05", "conduction_spin_splitting_meV": 0, "conduction_spin_splitting_coefficient_α_eV_Å": "under 0.05"}, "structure": {"cell": {"a": 8.855, "c": 8.752}, "sites": [["K", "2a", 0, 0, 0], ["La", "2c", 0, 0.5, 0.25], ["La", "8g", 0.1322, 0.2527, 0.6288], ["S", "8g", 0.0737, 0.1829, 0.3119], ["S", "8g", 0.0773, 0.3342, 0.9477]], "relaxed_in": "r²SCAN", "starting_structure": "a guess, made by putting other elements into another crystal's structure, and relaxing or resizing it with learned potentials"}, "ground_state": {"method": "r²SCAN", "program": "dft", "energy_above_hull_meV_per_atom": 4, "magnetic_order": "none"}, "notes_on_the_results": {"notes": ["Without the coupling, the valence edge at Γ has three levels within 149 meV. With it, the second pair of levels there lies 60 meV lower than the first, and the third 233 meV lower. That fits one threefold level which the crystal field has split, with a split-off energy of 147 meV, though the levels' orbitals weren't examined.", "Without the coupling, the conduction edge isn't a threefold level that lies clear of the other bands, so it gets no split-off energy.", "Spins at the valence edge: the band's two branches lie within 1 meV of each other. Near Γ they have no splitting that is linear in k, or one with a coefficient under 0.05 eV Å. The fit gives about 0.005, which is too small to be resolved here.", "Spins at the conduction edge: the band's two branches lie within 1 meV of each other. Near Γ they have no splitting that is linear in k, or one with a coefficient under 0.05 eV Å. The fit gives about 0.012, which is too small to be resolved here."]}, "run_times": {"this_property": ["r²SCAN+SOC single point with band energies (14 atoms, 3×3×3 k-mesh, with a search for the band edges over many further k-points): 44 s on 16 vCPUs (Intel Xeon)."]}}